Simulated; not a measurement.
{"formula": "ThPa2Pu3P6", "space_group": "C2/m", "property": "relaxed structure and formation energy", "method": {"name": "r²SCAN", "program": "dft", "known_error": "On compounds of Pa to Cm in our tests, with or without rVV10, it missed over 50 measured formation enthalpies by 0.07 to 0.08 eV per atom and 147 volumes by 2.2% on average."}, "notes": ["A learned potential took the relaxation's first steps, and DFT finished it. No distortion of lower symmetry was looked for, except any that an order of spins or orbitals brings, so the crystal may be unstable against one.", "The values with spin–orbit coupling rest on a further run, with no atom moved and the spins started along c. All the others leave it out. With Pa to Cm we haven't tested the coupling's effect on the formation energy against measurement, and it can differ much between functionals and between programs.", "The hull is built from a list of measured and predicted phases of these elements, in the same method. Most of those were relaxed by a learned potential and then loosely by DFT, which in a few left the potential's cell as it was.", "In our tests the cohesive energies of Th to Cm missed by up to 1 eV per atom.", "The density takes Pu's mass number as 244.", "The states at the Fermi level are averaged over about 0.1 eV.", "A label such as Pu1 counts that element's sites, in the structure's order.", "Our list of phases has no other structure of this formula, so none was compared.", "Few compounds of Pa have been made, so a missing competing phase is likelier than usual.", "A partly filled 5f shell has several states in r²SCAN, and a calculation can end in one that is up to 0.1 eV per atom above the lowest, with another gap and another ranking of the magnetic orders. In our tests, r²SCAN's volumes for metals with moments on plutonium ran from 6% too small to 10% too large.", "The moments on plutonium are the spins alone, without the orbital moment, which opposes the spin and is usually as large or larger. The real moments on plutonium, and their order, may be quite different, and in many such metals they vanish. With five 5f electrons plutonium's real moment is about 1 μB at most, and with six it is zero, so a larger spin here doesn't mean a larger real moment.", "DFT can miss strong correlation in the 5f bands of protactinium and plutonium, so the real states at the Fermi level may be quite different.", "r²SCAN can give a metal moments that are too large, or that the real one lacks, and can choose the wrong order."], "caution": "Some of these results are doubtful; see the notes after them.", "structure": {"cell": {"a": 6.971, "b": 12.075, "c": 7.028, "beta": 109.32}, "sites": [["Th", "2a", 0, 0, 0], ["Pa", "4g", 0, 0.333, 0], ["Pu", "2d", 0, 0.5, 0.5], ["Pu", "4h", 0, 0.1643, 0.5], ["P", "4i", 0.2606, 0, 0.754], ["P", "8j", 0.2464, 0.3288, 0.7532]], "relaxed_in": "r²SCAN", "before_relaxation": {"source": "a calculated one from the Alexandria database", "space_group": "C2/m", "cell": {"a": 6.978, "b": 12.082, "c": 6.925, "beta": 109.63}, "sites": [["Th", "2a", 0, 0, 0], ["Pa", "4g", 0, 0.3329, 0], ["Pu", "2d", 0, 0.5, 0.5], ["Pu", "4h", 0, 0.1643, 0.5], ["P", "4i", 0.2588, 0, 0.7498], ["P", "8j", 0.2449, 0.3291, 0.7484]]}}, "values": {"formation_energy_eV_per_atom": -1.561, "energy_above_hull_meV_per_atom": 9, "cohesive_energy_eV_per_atom": 5.62, "band_gap_eV": 0.0, "states_at_fermi_level_per_eV_per_atom": 0.58, "unenhanced_sommerfeld_coefficient_mJ_per_K2_per_mol_of_atoms": 1.36, "density_g_per_cm3": 9.59, "volume_Å3_per_atom": 23.26, "magnetic_order": "ferromagnetic", "kind_of_order_is_decided_in_this_method": true, "net_moment_μB_per_formula_unit": 15.72, "formation_energy_with_spin_orbit_eV_per_atom": -1.576, "band_gap_with_spin_orbit_eV": 0.0, "states_at_fermi_level_with_spin_orbit_per_eV_per_atom": 0.75, "dimensions_of_bonding": 3, "is_polar": false, "nearest_neighbours_Å": {"Pa–P": 2.81, "Pu–P": 2.82, "Th–P": 2.89}, "neighbours": {"Th": "6 P at 2.89 Å [ThP₆ octahedron]", "Pa": "6 P (2 at 2.81 and 4 at 2.82 Å) [PaP₆ octahedron]", "Pu1": "6 P (2 at 2.82 and 4 at 2.89 Å) [PuP₆ octahedron]", "Pu2": "6 P (2 at 2.83, 2 at 2.88 and 2 at 2.89 Å) [PuP₆ octahedron]", "P1": "2 Pa at 2.82 Å, 3 Pu (1 at 2.82 and 2 at 2.88 Å) and 1 Th at 2.89 Å", "P2": "2 Pa at 2.81 and 2.82 Å, 3 Pu (1 at 2.83 and 2 at 2.89 Å) and 1 Th at 2.89 Å"}, "shortest_distances_of_other_pairs_Å": {"Pu–Pu": 3.97}, "lowest_mixture_of_other_formulas": [{"formula": "PaPuP2", "space_group": "R-3m", "share_of_atoms": 0.667, "formation_energy_eV_per_atom": -1.513, "structure_is_from": "Alexandria"}, {"formula": "ThPuP2", "space_group": "R-3m", "share_of_atoms": 0.333, "formation_energy_eV_per_atom": -1.684, "structure_is_from": "Alexandria"}], "energy_above_that_mixture_meV_per_atom": 9}, "notes_on_the_results": {"notes": ["Through its 6 P, Th shares edges with 6 Pa and 6 Pu, and corners with 6 Pu. Through its 6 P, Pa shares edges with 3 Th, 3 Pa and 6 Pu, and corners with 6 Pu. Through its 6 P, each Pu shares edges with 2 Th, 4 Pa and 6 Pu, and corners with 2 Th and 4 Pa.", "The formation energy is relative to fcc Th, tetragonal Pa, distorted δ-Pu (not its usual form, antiferromagnetic in r²SCAN, unlike the real metal) and black P (measured enthalpies usually start from red P or else from white P, which lies higher).", "Thorium, protactinium and plutonium have no stable isotopes, so this crystal is radioactive.", "Spin–orbit coupling's change in the states at the Fermi level is so large that it may come from a sharp peak in the density of states, and is then unreliable."]}, "run_times": {"relaxation_and_ground_state": ["The learned potential PET-OMat, first guess at the structure, which DFT may not use (12 atoms): 8 s on 4 vCPUs (AMD EPYC).", "r²SCAN single point (12 atoms, 32 k-points, spin-polarised): 90 s on 4 vCPUs (Intel Xeon).", "r²SCAN single point, 19 runs (spin-polarised): from 68 s (12 atoms, 192 k-points, light settings) to 47 min (48 atoms, 96 k-points) on 16 vCPUs, summing to 2.1 h.", "r²SCAN single point, 2 runs (24 atoms, 96 k-points, spin-polarised, light settings): 6.9 to 12 min each on 32 vCPUs (Intel Xeon).", "r²SCAN relaxation, 3 runs (spin-polarised): from 3.8 min (12 atoms, 160 k-points, 6 steps) to 22 min (48 atoms, 36 k-points, 4 steps) on 16 vCPUs (Intel Xeon), summing to 30 min.", "r²SCAN single point with band energies (12 atoms, 384 k-points, bands at 222 k-points, spin-polarised): 5.2 min on 16 vCPUs (Intel Xeon).", "r²SCAN single point with density of states (12 atoms, 80 k-points, 640-point k-mesh for the density of states, spin-polarised): 83 s on 16 vCPUs (AMD EPYC).", "r²SCAN+SOC single point with density of states (12 atoms, 80 k-points, 640-point k-mesh for the density of states): 9.6 min on 16 vCPUs (Intel Xeon).", "Together these used 56 vCPU-hours."]}}